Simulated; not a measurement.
{"formula": "CsAgCu2S2", "space_group": "C2/m", "property": "Bader charges", "method": {"name": "r²SCAN+rVV10, with Bader's analysis of the density", "program": "our DFT code", "known_error": "In our tests on over 100 crystals, our DFT code's and VASP's mean charges of an element differed by 0.01 e in the median, and by about 0.3 e at most, in perchlorates, where our DFT code's match a calculation with all the electrons."}, "notes": ["A Bader charge is not an oxidation state: in a salt it's usually smaller, and in an alloy it also counts how the atoms share the space.", "Our own script averages the atoms' charges, and gives any maximum of the density on a bond between two like atoms of a non-metal or metalloid to those atoms.", "The remaining notes are on the crystal's structure and ground state.", "r²SCAN+rVV10 puts Cu's and Ag's filled d levels too high, so such a compound's gap is typically 0.6 to 1.1 eV too narrow, and can close."], "structure": {"cell": {"a": 9.736, "b": 5.307, "c": 6.346, "beta": 92.19}, "sites": [["Cs", "2a", 0, 0, 0], ["Ag", "2d", 0, 0.5, 0.5], ["Cu", "4f", 0.25, 0.25, 0.5], ["S", "4i", 0.3189, 0, 0.7485]], "relaxed_in": "r²SCAN+rVV10", "starting_structure": "a calculated one from the Open Quantum Materials Database"}, "values": {"mean_charges_e": {"Cs": 0.82, "Ag": 0.21, "Cu": 0.32, "S": -0.83}, "mean_basin_volumes_Å3": {"Cs": 38.1, "Ag": 27.2, "Cu": 19.0, "S": 30.2}}, "ground_state": {"method": "r²SCAN+rVV10", "program": "our DFT code", "energy_above_hull_meV_per_atom": 42, "magnetic_order": "none"}, "run_times": {"this_property": ["Our DFT code, r²SCAN+rVV10 single point with Bader charges (6 atoms, 240 k-points): 21 s on 4 vCPUs (Intel Xeon)."]}}